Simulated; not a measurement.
{"formula": "Sr8ON3", "space_group": "P6_3mc", "property": "band gap", "method": {"name": "HSE06, without phonons or spin–orbit coupling", "program": "dft", "known_error": "In our tests HSE06 left no gap in two magnets that are measured to have one of about 1 eV or more."}, "notes": ["The calculation keeps the crystal's symmetry, so it could miss a gap that needs orbitals or charges to order, or atoms to pair."], "caution": "The crystal's structure or ground state is in some doubt; see the notes after the results.", "values": {"band_gap_eV": 0.0}, "structure": {"cell": {"a": 7.656, "c": 12.924}, "sites": [["Sr", "2a", 0, 0, 0], ["Sr", "2b", "1/3", "2/3", 0.2033], ["Sr", "6c", 0.1643, 0.8357, 0.7113], ["Sr", "6c", 0.4831, 0.5169, 0.9785], ["O", "2b", "1/3", "2/3", 0.8527], ["N", "6c", 0.1676, 0.8324, 0.1007]], "relaxed_in": "r²SCAN+rVV10", "starting_structure": "a calculated one from the Alexandria database"}, "ground_state": {"method": "r²SCAN+rVV10", "program": "dft", "energy_above_hull_meV_per_atom": 102, "band_gap_eV": 0.0, "magnetic_order": "ferromagnetic", "kind_of_order_is_decided_in_this_method": false}, "notes_on_the_results": {"notes": ["It isn't counted as a half-metal in HSE06: the majority spin has a gap of 0.28 eV, but the Fermi level lies at or beyond its lower edge.", "The remaining notes are on the crystal's structure and ground state.", "The magnetic order is undecided, since a rougher run with opposed spins, which are slight within the atomic spheres, ended near or below parallel spins and wasn't followed up. DFT often gives a metal weak moments that the real one lacks, so this one's may not be real."]}, "run_times": {"this_property": ["HSE06 single point with band energies (24 atoms, 48 k-points, bands at 6 k-points, spin-polarised): 2.9 min on 32 vCPUs (Intel Xeon)."]}}